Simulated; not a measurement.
{"formula": "C", "space_group": "R-3m", "property": "spin–orbit splittings at the band edges", "method": {"name": "r²SCAN with spin–orbit coupling", "program": "dft", "known_error": "In our tests on 11 semiconductors with no atom heavier than tellurium, r²SCAN's split-off energies were typically 5% under the measured ones (in Carrier and Wei, arXiv:cond-mat/0403409), while its gaps are usually too narrow, and its spin splittings have had only one test against measurement (Sakano et al., arXiv:1205.3005)."}, "notes": ["The bands, and so the gap, were made self-consistent with spin–orbit coupling, with no atom moved.", "The crystal has an inversion, which with time reversal keeps every level twofold, so no band's spins are split.", "Coordinates of k are in the reciprocal axes of the conventional cell.", "The remaining notes are on the crystal's structure and ground state.", "The measured crystal that matches it was made under high pressure, and may be only metastable at normal pressure.", "A real form can lie above another if it is made at high pressure or temperature. DFT can also misrank two forms, as r²SCAN puts rutile above anatase, and hcp Co above bcc."], "caution": "The crystal's structure or ground state is in some doubt; see the notes after the results.", "structure": {"cell": {"a": 9.15, "c": 24.509}, "sites": [["C", "18h", 0.1074, 0.8926, 0.1431], ["C", "18h", 0.1435, 0.8565, 0.0932], ["C", "36i", 0.0018, 0.1563, 0.3727], ["C", "36i", 0.0165, 0.291, 0.5947], ["C", "36i", 0.0328, 0.2389, 0.822], ["C", "36i", 0.0583, 0.4521, 0.8974]], "relaxed_in": "r²SCAN+rVV10", "starting_structure": "a measured one from the Crystallography Open Database"}, "values": {"r²SCAN_gap_without_the_coupling_eV": 0.81, "r²SCAN_gap_with_the_coupling_eV": 0.81, "valence_top_at": "zone-boundary point k = (0, 0, 1.5)", "conduction_bottom_at": "zone-boundary point k = (0.5, 0, 0.5)", "valence_spin_splitting_meV": 0, "valence_spin_splitting_coefficient_α_eV_Å": 0, "conduction_spin_splitting_meV": 0, "conduction_spin_splitting_coefficient_α_eV_Å": 0}, "measured": ["Measured on C (diamond II, Fd-3m): band gap 5.47 eV.", "Measured on C (diamond, Fd-3m): band gap 5.5 eV (298 K).", "Measured on C (phase not stated): band gap 5.5 eV (293 K, insulating carbon)."], "ground_state": {"method": "r²SCAN+rVV10", "program": "dft", "energy_above_hull_meV_per_atom": 436, "magnetic_order": "none"}, "notes_on_the_results": {"notes": ["Without the coupling, neither edge is a threefold level that lies clear of the other bands, so no split-off energy is given.", "The remaining notes are on the crystal's structure and ground state.", "Another structure of this formula, a measured one (COD 1200018) in space group R-3m too but with its atoms arranged differently, lies 436 meV per atom below the crystal.", "At its size, the gap in r²SCAN+rVV10 is typically 20 to 40% too narrow, by our tests, and can be under half the real one."]}, "run_times": {"this_property": ["r²SCAN single point (60 atoms, 16 k-points): 13 s on 4 vCPUs (Intel Xeon 6975P-C).", "r²SCAN single point (60 atoms, 4×4×4 k-mesh): 8 s on 16 vCPUs (AMD EPYC).", "r²SCAN single point with band energies (60 atoms, 50 k-points, bands at 32 k-points): 11 s on 16 vCPUs (AMD EPYC).", "r²SCAN single point with band energies (60 atoms, 50 k-points, bands at 8 k-points): 26 s on 4 vCPUs (AMD EPYC 9R14).", "r²SCAN+SOC single point with band energies (60 atoms, 3×3×3 k-mesh, with a search for the band edges over many further k-points): 20 s on 16 vCPUs (AMD EPYC).", "Together these used 13 vCPU-minutes."]}}